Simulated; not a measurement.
{"material": "NbAu₂ on α-Ga₂O₃(11-20)", "family": "contacts to zinc oxide and gallium oxide", "design": {"semiconductor": "alpha-Ga2O3", "face": "(11-20)", "contact": "NbAu2"}, "name": "NbAu₂ on α-Ga₂O₃(11-20)", "semiconductor": "alpha-Ga2O3", "semiconductor_face": "(11-20)", "contact": "NbAu2", "contact_structure": "relaxed from COD 1510446", "contact_space_group": "P6/mmm", "spin": "none, so any magnetic order is left out", "terminating_element": null, "segregated_element": null, "method": "Periodic cells of alternating semiconductor and contact, each with two interfaces and its own orientation of the contact, which takes the strain. The learned potential PET-MAD chose each cell's endings and arrangement. Our DFT code then relaxed all but the semiconductor's middle in r²SCAN (PAW, 480 eV). A barrier joins r²SCAN's Fermi level to the bulk's HSE06 band edges through the electrostatic potential in that middle, with spin–orbit coupling in the valence edge. It and the interface energy are means of the cell's two interfaces. The interface energy is against the bulk semiconductor and the strained contact, whose strain energy is the learned potential's, at the chemical potentials given, which are in the middle of any range that is left free, and against the pure element for any added atoms. That with no reservoir has each cell at the potentials that favour it least, of those that the two crystals allow. A relaxation has settled once its forces are under 0.12 eV/Å and the next step promises under 0.03 eV, or once they are under 0.35 eV/Å and two steps have gained under 0.03 eV.", "check_against_measurements": {"summary": "This method failed its comparison with measurements on such contacts. Against published electron barriers of 28 contacts on ZnO and β-Ga₂O₃, it was 0.57 eV off (root mean square), and 0.28 eV too low on average. The difference between two contacts was 0.75 eV off, which is worse than the 0.25 eV of predicting none, as it makes barriers vary with the metal far more than measured ones do. Compounds and interface energies are unchecked. That comparison came before the search was made to favour stoichiometric faces, and a rerun of most of its cases was still worse than predicting none. The calculated gaps of ZnO and β-Ga₂O₃ are only 2.50 and 4.19 eV, against a measured 3.35 (as quoted in Allen's thesis, University of Canterbury, 2008) and 4.88 (as quoted by Mock et al., Physical Review B 96, 245205, 2017), so hole barriers are probably too low. So these values are this method's, and aren't known to be a real contact's.", "properties": {}}, "notes": ["every interface is clean and at 0 K; the search lets the outer 3 to 4 Å of each crystal mix, which for a reactive metal can take up most or all of the contact, as that may be only 11 Å thick", "the search is short and can miss the lowest arrangement, and the barriers have no image lowering or band bending", "the k-mesh is shifted to leave out the zone's centre, so states at a band's very edge aren't sampled; a negative barrier means that the Fermi level lies in the band, and its size is rough", "VASP supplied the band edges' small steps from the k-mesh to the true extrema, and the spin–orbit shift", "in choosing the cells, any more or less O than a stoichiometric face has was priced at whichever end of the semiconductor's range of chemical potentials favours it least"], "caution": "Some of these results are doubtful; see the notes after them.", "electron_barrier_eV": 1.01, "hole_barrier_eV": 3.62, "hse06_band_gap_eV": 4.62, "interface_energy_J_per_m2": -1.09, "interface_energy_with_no_reservoir_J_per_m2": 1.21, "values_are": "means over the cells", "cells_without_a_result": 0, "barrier_standard_error_eV": 0.27, "barrier_standard_error_is": "from the 0.27 eV by which such a contact's cells usually scatter", "chemical_potentials_against_the_elements_eV": {"Ga": -2.59, "O": -1.72, "Nb": -0.25, "Au": -0.13}, "cells": [{"contact_face": "(10-10)", "contact_strains_percent": [4.9, -3.9], "area_angstrom2": 38.7, "formula": "Au18Ga32Nb12O54", "electron_barrier_eV": 1.01, "hole_barrier_eV": 3.62, "interface_energy_J_per_m2": -1.09, "k_mesh": [6, 4, 1], "largest_force_eV_per_angstrom": 0.117, "relaxation_settled": true, "thickest_mixed_layer_angstrom": 0.0, "contact_atoms": 30, "contact_atoms_over_3.6_angstrom_from_the_semiconductors": 18, "structure_from_the_learned_potential": {"lattice_angstrom": [[5.325, 0.0, 0.0], [0.659, 7.264, 0.0], [-0.79, 1.253, 34.844]], "species": ["Au", "Au", "Au", "Au", "Au", "Au", "Nb", "Nb", "Nb", "O", "O", "O", "O", "O", "O", "Ga", "Ga", "Ga", "Ga", "O", "O", "O", "O", "O", "O", "Ga", "Ga", "Ga", "Ga", "O", "O", "O", "O", "O", "O", "Ga", "Ga", "Ga", "Ga", "O", "O", "O", "O", "O", "O", "Ga", "Ga", "Ga", "Ga", "O", "O", "O", "O", "O", "O", "Ga", "Ga", "Ga", "Ga", "O", "O", "O", "O", "O", "O", "Ga", "Ga", "Ga", "Ga", "O", "O", "O", "O", "O", "O", "Ga", "Ga", "Ga", "Ga", "O", "O", "O", "O", "O", "O", "Ga", "Ga", "Ga", "Ga", "O", "O", "O", "O", "O", "O", "Nb", "Nb", "Nb", "Au", "Au", "Au", "Au", "Au", "Au", "Nb", "Nb", "Nb", "Au", "Au", "Au", "Au", "Au", "Au", "Nb", "Nb", "Nb"], "cartesian_positions_angstrom": [[4.513, 1.134, -14.079], [1.434, 5.994, -14.046], [2.956, 3.555, -14.046], [4.85, 4.794, -12.647], [1.071, 2.327, -12.623], [3.326, 7.193, -12.598], [0.647, 7.198, -11.446], [3.677, 2.326, -11.413], [2.079, 4.695, -11.372], [3.829, 4.168, -10.44], [2.284, 6.498, -10.354], [5.331, 1.641, -10.184], [2.782, 1.755, -9.734], [1.166, 4.18, -9.677], [5.158, 6.556, -9.557], [4.646, 4.712, -8.83], [1.294, 2.474, -8.783], [4.218, 1.027, -8.696], [1.707, 6.277, -8.596], [4.784, 2.936, -8.002], [0.869, 0.735, -7.9], [3.194, 5.439, -7.788], [0.523, 5.42, -7.278], [2.134, 2.91, -7.048], [3.538, 0.688, -6.989], [4.043, 2.595, -6.259], [1.974, 4.638, -6.231], [4.35, 6.183, -6.237], [1.652, 1.068, -6.188], [3.879, 4.348, -5.5], [2.444, 6.532, -5.503], [5.485, 1.824, -5.262], [2.83, 1.825, -4.741], [1.202, 4.337, -4.517], [5.115, 6.549, -4.521], [1.357, 2.582, -3.738], [4.298, 1.05, -3.738], [4.627, 4.682, -3.738], [1.687, 6.214, -3.738], [0.873, 0.713, -2.982], [4.781, 2.919, -2.982], [3.157, 5.448, -2.76], [5.819, 5.448, -2.225], [3.536, 0.713, -2.003], [2.119, 2.919, -2.003], [4.349, 6.214, -1.246], [1.965, 4.682, -1.246], [1.635, 1.05, -1.246], [4.019, 2.582, -1.246], [3.865, 4.345, -0.489], [2.449, 6.551, -0.489], [5.49, 1.816, -0.267], [2.827, 1.816, 0.267], [1.203, 4.345, 0.489], [5.111, 6.551, 0.489], [1.357, 2.582, 1.246], [4.298, 1.05, 1.246], [4.627, 4.682, 1.246], [1.687, 6.214, 1.246], [0.873, 0.713, 2.003], [4.781, 2.919, 2.003], [3.157, 5.448, 2.225], [0.494, 5.448, 2.76], [3.536, 0.713, 2.982], [2.119, 2.919, 2.982], [4.349, 6.214, 3.738], [1.965, 4.682, 3.738], [1.635, 1.05, 3.738], [4.019, 2.582, 3.738], [3.864, 4.337, 4.518], [2.452, 6.549, 4.521], [5.493, 1.826, 4.742], [2.823, 1.824, 5.262], [1.215, 4.348, 5.499], [5.105, 6.533, 5.503], [4.314, 1.07, 6.19], [1.685, 6.184, 6.234], [4.635, 4.637, 6.232], [1.38, 2.595, 6.26], [0.874, 0.688, 6.989], [4.795, 2.91, 7.049], [3.181, 5.419, 7.275], [0.528, 5.44, 7.785], [3.529, 0.736, 7.901], [2.12, 2.937, 8.002], [4.362, 6.276, 8.592], [1.547, 1.024, 8.698], [3.955, 2.477, 8.783], [1.979, 4.712, 8.828], [2.492, 6.558, 9.56], [3.823, 4.182, 9.681], [5.44, 1.758, 9.738], [2.659, 1.641, 10.184], [4.941, 6.494, 10.347], [1.152, 4.161, 10.428], [4.744, 4.696, 11.371], [1.023, 2.332, 11.413], [3.32, 7.198, 11.445], [0.676, 7.204, 12.604], [3.742, 2.335, 12.63], [2.2, 4.806, 12.652], [5.624, 3.574, 14.048], [4.104, 6.015, 14.054], [1.856, 1.154, 14.089], [2.948, 3.567, 15.363], [4.502, 1.148, 15.381], [1.394, 5.988, 15.369], [1.828, 1.139, 16.748], [4.045, 5.979, 16.718], [5.618, 3.571, 16.713], [3.718, 2.382, 18.105], [5.909, 7.207, 18.133], [2.153, 4.798, 18.132], [4.817, 4.798, 19.483], [1.051, 2.376, 19.468], [3.263, 7.218, 19.48]]}, "structure_relaxed_in_r2scan": {"lattice_angstrom": [[5.325, 0.0, 0.0], [0.659, 7.264, 0.0], [-0.805, 1.235, 34.892]], "species": ["Au", "Au", "Au", "Au", "Au", "Au", "Nb", "Nb", "Nb", "O", "O", "O", "O", "O", "O", "Ga", "Ga", "Ga", "Ga", "O", "O", "O", "O", "O", "O", "Ga", "Ga", "Ga", "Ga", "O", "O", "O", "O", "O", "O", "Ga", "Ga", "Ga", "Ga", "O", "O", "O", "O", "O", "O", "Ga", "Ga", "Ga", "Ga", "O", "O", "O", "O", "O", "O", "Ga", "Ga", "Ga", "Ga", "O", "O", "O", "O", "O", "O", "Ga", "Ga", "Ga", "Ga", "O", "O", "O", "O", "O", "O", "Ga", "Ga", "Ga", "Ga", "O", "O", "O", "O", "O", "O", "Ga", "Ga", "Ga", "Ga", "O", "O", "O", "O", "O", "O", "Nb", "Nb", "Nb", "Au", "Au", "Au", "Au", "Au", "Au", "Nb", "Nb", "Nb", "Au", "Au", "Au", "Au", "Au", "Au", "Nb", "Nb", "Nb"], "cartesian_positions_angstrom": [[4.562, 1.098, -14.122], [1.496, 5.978, -14.061], [3.042, 3.56, -14.058], [4.891, 4.878, -12.626], [1.071, 2.372, -12.689], [3.352, 7.218, -12.607], [0.742, 7.326, -11.466], [3.64, 2.33, -11.434], [2.125, 4.596, -11.358], [3.885, 4.183, -10.472], [2.224, 6.428, -10.357], [5.287, 1.63, -10.138], [2.764, 1.762, -9.724], [1.188, 4.153, -9.662], [5.162, 6.544, -9.522], [4.652, 4.724, -8.835], [1.266, 2.452, -8.778], [4.168, 1.001, -8.698], [1.673, 6.27, -8.594], [4.779, 2.956, -7.986], [0.875, 0.728, -7.876], [3.183, 5.438, -7.77], [0.519, 5.418, -7.235], [2.131, 2.901, -7.014], [3.544, 0.693, -6.956], [4.044, 2.598, -6.268], [1.973, 4.636, -6.236], [4.348, 6.178, -6.237], [1.655, 1.068, -6.185], [3.873, 4.344, -5.477], [2.451, 6.536, -5.474], [5.482, 1.826, -5.239], [2.828, 1.822, -4.71], [1.205, 4.341, -4.497], [5.114, 6.544, -4.5], [1.357, 2.582, -3.738], [4.298, 1.05, -3.738], [4.627, 4.682, -3.738], [1.687, 6.214, -3.738], [0.873, 0.713, -2.982], [4.781, 2.919, -2.982], [3.157, 5.448, -2.76], [5.819, 5.448, -2.225], [3.536, 0.713, -2.003], [2.119, 2.919, -2.003], [4.349, 6.214, -1.246], [1.965, 4.682, -1.246], [1.635, 1.05, -1.246], [4.019, 2.582, -1.246], [3.865, 4.345, -0.489], [2.449, 6.551, -0.489], [5.49, 1.816, -0.267], [2.827, 1.816, 0.267], [1.203, 4.345, 0.489], [5.111, 6.551, 0.489], [1.357, 2.582, 1.246], [4.298, 1.05, 1.246], [4.627, 4.682, 1.246], [1.687, 6.214, 1.246], [0.873, 0.713, 2.003], [4.781, 2.919, 2.003], [3.157, 5.448, 2.225], [0.494, 5.448, 2.76], [3.536, 0.713, 2.982], [2.119, 2.919, 2.982], [4.349, 6.214, 3.738], [1.965, 4.682, 3.738], [1.635, 1.05, 3.738], [4.019, 2.582, 3.738], [3.866, 4.342, 4.497], [2.45, 6.545, 4.499], [5.489, 1.822, 4.71], [2.818, 1.827, 5.238], [1.208, 4.345, 5.476], [5.111, 6.538, 5.474], [4.314, 1.07, 6.186], [1.682, 6.179, 6.236], [4.633, 4.638, 6.237], [1.378, 2.6, 6.267], [0.877, 0.695, 6.955], [4.789, 2.903, 7.014], [3.177, 5.42, 7.235], [0.516, 5.441, 7.77], [3.532, 0.731, 7.876], [2.11, 2.958, 7.986], [4.33, 6.273, 8.593], [1.5, 1.004, 8.697], [3.922, 2.456, 8.777], [1.984, 4.728, 8.835], [2.491, 6.549, 9.522], [3.844, 4.159, 9.659], [5.418, 1.765, 9.723], [2.616, 1.635, 10.138], [4.877, 6.436, 10.356], [1.216, 4.188, 10.472], [4.781, 4.605, 11.358], [0.965, 2.335, 11.431], [3.393, 7.331, 11.466], [0.673, 7.217, 12.61], [3.721, 2.379, 12.686], [2.226, 4.887, 12.622], [5.69, 3.58, 14.045], [4.14, 5.994, 14.078], [1.876, 1.116, 14.115], [3.005, 3.524, 15.411], [4.54, 1.13, 15.462], [1.424, 5.973, 15.446], [1.867, 1.121, 16.766], [4.085, 5.962, 16.746], [5.652, 3.558, 16.714], [3.766, 2.352, 18.12], [5.966, 7.168, 18.166], [2.195, 4.763, 18.161], [4.88, 4.741, 19.476], [1.096, 2.348, 19.428], [3.302, 7.187, 19.452]]}}], "notes_on_the_results": {"notes": ["in cell 1 the two interfaces together hold much more O than the semiconductor's formula gives, as the search could add and remove atoms; a real contact with less O to draw on could have another barrier", "a negative interface energy may mean that the two crystals gain by reacting, or may come from where a free chemical potential was put in its range. The barrier is that of the arrangements found, and another search could give a different one", "the search could add or remove atoms at the chemical potentials given, as if from a reservoir, and the interface energy includes what that gained; had the two crystals been their only source, with pure elements left over, the same cells would give 1.21 J/m², or less if those elements reacted in turn"]}, "run_times": ["structure search with the learned potential PET-MAD (116 atoms): 546 s on 16 vCPUs (AMD EPYC).", "r²SCAN relaxation in our DFT code (116 atoms): 530 s on 16 vCPUs (Intel Xeon).", "r²SCAN single point in our DFT code (116 atoms): 487 s on 16 vCPUs (Intel Xeon)."]}